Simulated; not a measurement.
{"material": "amorphous Sb₅₀As₁₇Se₃₃", "nominal_atomic_percent": {"As": 17.0, "Sb": 50.0, "Se": 33.0}, "how_its_cells_were_made": "A learned potential (a NEP) cooled 6 melts of about 100 atoms (starting temperature 1200 K) at 0.7 to 2.1 K/ps, under 0.3 GPa, and another, PET-MAD, annealed them. VASP, in r²SCAN+rVV10 without spin, then relaxed each glass's atoms and volume at 0 K. The melts were cooled under a load, which was chosen to bring six trial glasses near their measured densities. So fast a quench leaves more disorder than a real glass has, and the composition may really crystallise or unmix.", "cell": "Number 6 of 6. One cell's values scatter about the glass's.", "atoms_in_the_cell": {"As": 17, "Sb": 51, "Se": 34}, "structure": {"method": "A learned potential's quench, last relaxed in r²SCAN+rVV10 by our DFT code.", "cubic_cell_side_angstrom": 14.503, "positions_angstrom": {"As": [[2.86, 4.74, 0.3], [13.39, 0.51, 5.3], [14.48, 7.52, 1.37], [8.25, 7.05, 9.11], [9.12, 10.96, 8.03], [9.04, 6.15, 11.32], [4.66, 13.37, 9.89], [6.25, 0.76, 9.77], [13.06, 6.32, 12.73], [4.37, 1.53, 12.83], [0.72, 7.46, 13.01], [6.02, 1.5, 7.4], [2.54, 9.4, 8.97], [4.19, 7.92, 7.71], [7.86, 13.45, 9.17], [1.85, 5.03, 5.35], [1.97, 2.59, 5.66]], "Sb": [[11.13, 0.43, 14.47], [7.68, 1.97, 0.27], [12.28, 4.36, 4.06], [3.72, 13.56, 7.38], [9.84, 5.77, 4.64], [11.99, 11.8, 9.69], [9.17, 12.76, 0.16], [0.45, 4.89, 1.52], [13.47, 10.65, 4.43], [0.51, 1.76, 3.59], [1.86, 11.1, 4.64], [0.75, 3.33, 11.48], [8.01, 3.69, 10.86], [11.18, 11.12, 1.44], [6.63, 10.25, 7.24], [10.26, 9.41, 6.13], [3.02, 2.04, 0.68], [0.21, 8.16, 8.14], [7.95, 9.11, 2.79], [8.83, 9.43, 10.21], [8.58, 3.99, 2.77], [12.94, 4.0, 14.1], [9.42, 11.49, 3.72], [13.75, 5.71, 6.11], [11.94, 7.64, 0.32], [2.34, 10.67, 0.7], [2.7, 14.37, 11.49], [11.39, 14.3, 3.74], [2.16, 8.27, 5.0], [4.01, 5.31, 3.28], [5.17, 13.35, 1.43], [13.97, 7.81, 4.01], [13.91, 0.7, 8.68], [7.43, 3.78, 7.14], [13.33, 14.13, 12.46], [4.16, 1.3, 4.56], [3.33, 4.41, 12.19], [9.9, 0.49, 10.01], [11.99, 8.29, 9.49], [1.71, 11.54, 7.47], [11.59, 5.61, 10.51], [0.35, 9.91, 11.98], [5.79, 12.53, 5.61], [7.53, 6.21, 0.0], [11.66, 2.39, 6.14], [7.88, 14.24, 6.61], [5.73, 7.31, 10.03], [3.4, 5.31, 7.54], [6.3, 14.27, 13.38], [6.15, 9.97, 13.73], [2.55, 6.99, 11.15]], "Se": [[6.37, 3.95, 13.61], [5.31, 5.24, 5.59], [9.75, 2.16, 13.13], [11.37, 14.03, 8.07], [11.22, 7.13, 7.04], [8.13, 13.48, 2.46], [14.39, 12.75, 10.25], [5.88, 4.39, 9.56], [12.9, 13.09, 1.99], [5.37, 7.47, 13.86], [13.34, 3.32, 7.92], [8.16, 2.44, 4.77], [10.94, 5.28, 0.69], [10.73, 12.94, 11.72], [1.02, 5.89, 9.28], [1.99, 1.78, 9.73], [6.3, 9.96, 10.62], [8.66, 9.3, 0.12], [12.7, 1.6, 10.84], [5.14, 2.36, 2.32], [5.41, 10.75, 1.73], [12.84, 10.63, 6.93], [7.68, 8.41, 5.7], [9.57, 3.18, 8.67], [10.33, 7.81, 3.08], [0.69, 1.57, 13.4], [2.89, 13.1, 0.07], [3.21, 9.74, 12.95], [6.71, 5.94, 2.54], [12.23, 9.75, 11.84], [3.59, 7.88, 2.91], [11.21, 1.89, 2.12], [2.24, 14.31, 3.56], [14.42, 11.16, 14.2]]}}, "density": {"method": "The volume that VASP's r²SCAN+rVV10 gave after the learned potential's quench.", "known_error": "It was about 4% under the measured density in 32 chalcogenide glasses and films.", "g_per_cm3": 5.53}, "thermal_conductivity": {"method": "Calculated by the harmonic theory of Allen and Feldman, in r²SCAN+rVV10 without spin, by our plane-wave PAW DFT code. That relaxed the cell's atoms again at its volume, to 0.003 eV/Å, and found its force constants by perturbation theory, at 300 eV and Γ. They were interpolated to 4×4×4 wavevectors, with the long-ranged forces of the Born charges. A mode's diffusivity sums its couplings to the others by the heat flux, and we gave that sum's delta function a Gaussian's standard deviation of 0.34 meV, which is four spacings of the lower half of the modes. The modes have Bose–Einstein statistics, and the structure is frozen at every temperature. Anharmonicity, the long free paths of sound waves, any electrons' heat and a film's interfaces are left out.", "known_error": "It usually reads low, and it failed its check on changes. For about 35 chalcogenide glasses and films at room temperature, it gave a median of about 0.75 of the measured value, and 0.6 to 1.15 for eight in ten. Most bulk selenides read about 0.7, as did Ge₂Sb₂Te₅, the best-measured film, while one laboratory's films and two Te-rich glasses mostly read high. It followed the changes among bulk Ge–Ga–Se glasses, but among like tellurides it did worse than assuming none. Other temperatures are unchecked, and many such glasses soften or crystallise below 600 K.", "cautions": ["Some of these results are doubtful; see the notes after them."], "at_300_k_w_per_m_k": 0.197, "along_x_y_and_z_at_300_k_w_per_m_k": [0.218, 0.19, 0.182], "by_temperature_w_per_m_k": {"100 K": 0.179, "150 K": 0.19, "200 K": 0.194, "250 K": 0.196, "300 K": 0.197, "400 K": 0.198, "500 K": 0.198, "600 K": 0.199}, "notes_on_the_results": {"cautions": ["In this cell, some interpolated modes away from Γ are imaginary, and are left out."]}}, "dielectric_response": {"method": "Perturbation theory in r²SCAN+rVV10 by our DFT code, on one shifted k-point, with the ions' part from the harmonic modes at Γ. One soft mode can dominate that part in a cell.", "known_error": "These weren't checked against measurements, and defect levels in a quenched cell's gap can inflate them. In 99 chalcogenide cells the electronic constant was a median 6% above that of a method in VASP, and the static one 9%. In this cell, the program warned that the k-points may be too few for this response.", "electronic_dielectric_constant": 19.2, "static_dielectric_constant": 61.5, "mean_born_charges_e": {"As": -0.67, "Sb": 2.07, "Se": -2.77}}, "notes_on_the_results": {"remarks": ["1 of the 6 melts showed Bragg peaks at first, and ended amorphous only when cooled again, faster."]}, "run_times": ["r²SCAN+rVV10 relaxation, perturbation theory with a field and Allen–Feldman sums in our DFT code (102 atoms): 1,240 s on 16 vCPUs (AMD EPYC)."]}